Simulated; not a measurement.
{"formula": "SrAl2O4", "space_group": "P2_1", "property": "a U for most anions' p and metals' d shells, and the gap", "method": {"name": "ACBN0, starting from the crystal as relaxed in r²SCAN", "program": "Octopus 16.4; Quantum ESPRESSO 7.5", "run_in": "PBEsol+U by ACBN0", "as_run": ["Octopus calculated a U, less its J, for each shell below, from its own orbitals and occupations by ACBN0, self-consistently in PBEsol, without spin or spin–orbit coupling and with no atom moved."], "by_quantity": ["band gap: PBEsol with ACBN0's U's"], "in_general": "ACBN0 gives most anions' p shells and most metals' filled or filling d shells a U, from their Hartree–Fock energy, self-consistently in PBEsol without spin–orbit coupling. Its orbitals aren't orthogonalised, which can change gaps by 1 eV. A magnet starts from its ground state's order, and its orbitals' states aren't searched. On 67 crystals, four magnetic, our tests missed measured gaps by 0.5 eV on average, and by up to 2.4. Octopus calculates the U's and the bands, and Quantum ESPRESSO checks the gap with the same U's. Our own scripts read the gaps from them."}, "notes": ["Octopus calculated a U, less its J, for each shell below, from its own orbitals and occupations by ACBN0, self-consistently in PBEsol, without spin or spin–orbit coupling and with no atom moved.", "The band edges were sought on the k-mesh, and at the ground state's own edges and nearest valleys."], "values": {"band_gap_by_ACBN0_in_eV": 7.6, "mean_U_of_the_most_electronegative_anion's_p_shell_by_ACBN0_in_eV": 9.6}, "structure": {"cell": {"a": 5.164, "b": 8.808, "c": 8.445, "beta": 93.5}, "sites": [["Sr", "2a", 0.199, 0, 0.0303], ["Sr", "2a", 0.2516, 0.9929, 0.4898], ["Al", "2a", 0.2, 0.323, 0.32], ["Al", "2a", 0.2222, 0.3247, 0.7082], ["Al", "2a", 0.2713, 0.6547, 0.2], ["Al", "2a", 0.2883, 0.662, 0.8099], ["O", "2a", 0.0623, 0.1985, 0.8287], ["O", "2a", 0.0979, 0.8276, 0.7941], ["O", "2a", 0.1016, 0.5093, 0.7322], ["O", "2a", 0.1181, 0.275, 0.5131], ["O", "2a", 0.3439, 0.5027, 0.3282], ["O", "2a", 0.3541, 0.6064, 0.0082], ["O", "2a", 0.4083, 0.1769, 0.2687], ["O", "2a", 0.4369, 0.8218, 0.2639]], "relaxed_in": "r²SCAN", "starting_structure": "a measured one from the Crystallography Open Database"}, "notes_on_the_results": {"notes": ["Hubbard U: O1 2p 9.47, O2 2p 9.64, O3 2p 9.37, O4 2p 9.52, O5 2p 9.72, O6 2p 9.52, O7 2p 9.72 and O8 2p 9.68 eV. No other shell gets one. A state counts towards a U by its share on that shell, so the U is smaller, often by half, where the shell's band mixes with another.", "Band gap: those U's give 7.60 eV (Quantum ESPRESSO, which checks it, gives 7.60 eV). It is indirect, and the least direct one is 7.70 eV. In plain PBEsol, on the same structure, the gap is 4.23 eV."]}, "run_times": {"this_calculation": ["Octopus, PBEsol ACBN0 self-consistent DFT+U ground state with a second run without U (28 atoms, 16 k-points, 30×50×52 real-space grid): 23 min on 16 vCPUs (AMD EPYC)."]}}